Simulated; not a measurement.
{"formula": "AgPtSe4", "space_group": "Imma", "property": "optical response and colour of a metal", "method": {"name": "r²SCAN+rVV10", "program": "dft", "known_error": "In our tests on 21 metals, its reflectance near 633 nm missed the measured one by 4 percentage points in the median, but by 19 to 28 in copper, TiN and AuAl₂, and in an earlier test by 38 in VN."}, "notes": ["The spectrum is that of independent particles, without local fields or spin–orbit coupling. The free electrons' damping isn't calculated, but taken as 0.1 eV. The transitions between bands are smeared by 0.1 eV, and their lifetimes, which would smooth peaks and dips, are left out.", "A reflectance is a flat surface's at normal incidence, and the colour is that of its mirror reflection in daylight. They and ε are means over polarisations. The film is free-standing and has that mean ε, and the sunlight is AM1.5G. The sphere is far smaller than the wavelength, and a value for a range is a mean over photon energy.", "The lowest plasmon is taken as the first energy at which ε₁ rises through zero with an ε₂ under 2, or under 5 if that zero is sharp. The strongest peak of energy loss can lie far higher. Over 8 eV ε₁ often grazes zero, so the plasmon can be many eV wide, and another zero could have counted. Its energy hasn't been tested against measurement."], "values": {"unscreened_plasma_energy_of_free_electrons_eV": 1.89, "least_unscreened_plasma_energy_over_polarisations_eV": 0.74, "polarisation_of_plasmon_and_onset": "along a", "lowest_plasmon_eV": 18.02, "interband_onset_eV": null, "reflectance_percent": {"450 nm": 40, "550 nm": 46, "633 nm": 44, "650 nm": 43}, "permittivity_at_633_nm": {"ε1": 15, "ε2": 14}, "interband_ε2": {"0.5 eV": 2.1, "0.75 eV": 3.7, "1 eV": 6.6, "1.25 eV": 7.2, "1.5 eV": 5.6, "2 eV": 14, "3 eV": 12, "5 eV": 5.3}, "colour_CIELAB": {"L*": 73, "a*": -3, "b*": 4, "C*": 5}, "sunlight_absorbed_by_an_opaque_piece_percent": 60, "daylight_through_a_10_nm_film_percent": 26, "width_of_hyperbolic_range_eV": 0.31, "absorption_of_a_small_sphere_in_water_um2_per_um3": {"400 to 700 nm": 13, "700 to 1350 nm": 3.2}, "mean_interband_ε2_from_800_to_2500_nm": 5.2}, "structure": {"cell": {"a": 6.902, "b": 7.232, "c": 11.515}, "sites": [["Ag", "4c", 0.25, 0.25, 0.25], ["Pt", "4a", 0, 0, 0], ["Se", "8h", 0, 0.0882, 0.7907], ["Se", "8i", 0.2465, 0.25, 0.0331]], "relaxed_in": "r²SCAN+rVV10", "starting_structure": "a calculated one from the Alexandria database"}, "ground_state": {"method": "r²SCAN+rVV10", "program": "dft", "energy_above_hull_meV_per_atom": 109, "magnetic_order": "none"}, "notes_on_the_results": {"notes": ["The free electrons' plasma energy is 1.89 eV (2.8 along a, 1.5 along b and 0.7 along c). The plasmon is given for light polarised along a, where the crystal conducts best. That polarisation's ε₁ first rises through zero at 0.68 eV, but with an ε₂ of 5.6 that is too damped to count as a plasmon. The lowest zero that is sharp, or has little loss, is the plasmon at 18.02 eV.", "Up to 8 eV, the mean ε₂ of the transitions between bands has local peaks of 7.7 at 1.2 eV, 18 at 2.4 eV and 6.9 at 6.1 eV. For light polarised along a, the ε₂ of the transitions between bands is already over 1 at 0.3 eV, the lowest energy that is looked at, so no onset is given. A clear window, in which it stays under 1 just above the plasmon, is looked for only where the plasmon lies under 5 eV.", "At 633 nm, depending on the polarisation, it reflects 43% along a, 48% along b and 40% along c, a contrast of 8 points.", "The absorption of a small sphere of it in water has no strong, clear peak between 0.5 and 5 eV, but rises to 49 μm² per μm³ by 5 eV. The sphere's plasmon needs ε₁ near −3.5 and a small ε₂.", "From 0.3 eV, the lowest energy that is looked at, to 0.61 eV the crystal is hyperbolic: ε₁ is negative for one polarisation and positive for another, and in both larger in size than ε₂. The loss matters least at 0.38 eV, where ε is −39 + 16i along a, 9.1 + 6.0i along b and 10 + 2.1i along c. Its upper end is set by the negative ε₁, and just beyond it ε is −4.3 + 5.1i along a."]}, "run_times": {"this_property": ["r²SCAN+rVV10 single point with independent-particle optics (12 atoms, 240 k-points, 120-point k-mesh for the optics, 193 bands, k·p interpolation between the k-points): 63 s on 16 vCPUs (Intel Xeon)."]}}